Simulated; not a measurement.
{"formula": "Hg5SeS4", "space_group": "P3m1", "property": "phonon spectrum", "method": {"name": "harmonic phonons by finite displacements in r²SCAN+rVV10", "program": "Our DFT code for the forces and phonopy 4.13 for the interpolation, with our own scripts for the force constants and sums", "known_error": "In our tests of r²SCAN, 11 of 136 crystals with a measured structure had an imaginary mode, and in 7 crystals whose lowest mode was at 20i to 73i cm⁻¹, VASP's lay within 9 cm⁻¹ of it."}, "notes": ["The electrons are smeared by 0.15 eV, which weakens any anomaly that comes from the Fermi surface.", "The zone's boundary is listed only where a wave doubles the cell.", "The k-points can move a metal's low modes far: in our tests a denser mesh raised one by half in one metal, and made a large imaginary one real in another.", "A negative frequency is an imaginary one.", "The values leave out spin–orbit coupling."], "caution": "Some of these results are doubtful; see the notes after them.", "structure": {"cell": {"a": 4.202, "c": 34.362}, "sites": [["Hg", "1a", 0, 0, 0], ["Hg", "1a", 0, 0, 0.1965], ["Hg", "1a", 0, 0, 0.3931], ["Hg", "1a", 0, 0, 0.5981], ["Hg", "1a", 0, 0, 0.8033], ["Hg", "1b", "1/3", "2/3", 0.0983], ["Hg", "1b", "1/3", "2/3", 0.2948], ["Hg", "1b", "1/3", "2/3", 0.491], ["Hg", "1b", "1/3", "2/3", 0.696], ["Hg", "1b", "1/3", "2/3", 0.9017], ["Se", "1a", 0, 0, 0.5206], ["Se", "1a", 0, 0, 0.7257], ["S", "1a", 0, 0, 0.1219], ["S", "1a", 0, 0, 0.3185], ["S", "1a", 0, 0, 0.9253], ["S", "1b", "1/3", "2/3", 0.0236], ["S", "1b", "1/3", "2/3", 0.2202], ["S", "1b", "1/3", "2/3", 0.4169], ["S", "1b", "1/3", "2/3", 0.622], ["S", "1b", "1/3", "2/3", 0.827]], "relaxed_in": "r²SCAN+rVV10", "starting_structure": "a calculated one from the Alexandria database"}, "values": {"has_imaginary_modes": null, "highest_frequency_cm-1": 285, "optical_frequencies_at_gamma_cm-1": [10, 10, 11, 11, 15, 15, 16, 16, 18, 18, 19, 19, 20, 20, 20, 20, 21, 21, 32, 33, 59, 60, 77, 78, 86, 86, 89, 140, 140, 141, 141, 146, 172, 172, 176, 177, 177, 184, 184, 192, 192, 192, 192, 199, 199, 201, 204, 204, 208, 208, 242, 253, 261, 264, 273, 280, 285], "frequencies_at_zone_boundary_cm-1": {"M": [-4, 6, 11, 16, 18, 18, 19, 19, 20, 20, 20, 21, 21, 22, 23, 25, 26, 27, 28, 32, 85, 88, 88, 92, 93, 94, 94, 94, 95, 95, 163, 164, 165, 166, 186, 186, 219, 224, 227, 229, 230, 233, 237, 238, 240, 244, 248, 249, 250, 253, 255, 260, 271, 273, 275, 276, 279, 281, 283, 284], "L": [-4, 7, 11, 17, 18, 18, 18, 19, 19, 20, 21, 21, 22, 22, 22, 23, 26, 28, 29, 31, 85, 86, 90, 91, 94, 94, 94, 94, 94, 95, 163, 164, 165, 166, 186, 186, 219, 224, 227, 229, 230, 233, 237, 238, 240, 244, 248, 249, 250, 253, 255, 260, 271, 273, 275, 276, 279, 281, 283, 284], "A": [6, 6, 6, 6, 14, 14, 14, 14, 16, 17, 17, 17, 17, 17, 20, 20, 20, 20, 20, 20, 21, 21, 47, 47, 69, 70, 82, 83, 87, 89, 140, 140, 141, 141, 169, 170, 172, 172, 177, 177, 184, 184, 191, 191, 192, 192, 199, 199, 204, 204, 204, 208, 208, 242, 253, 261, 264, 273, 280, 285]}, "dispersion_cm-1": {"(ζ, 0, 0)": {"ζ = 0": [0, 0, 0, 10, 10, 11, 11, 15, 15, 16, 16, 18, 18, 19, 19, 20, 20, 21, 21, 21, 21, 33, 33, 59, 60, 77, 78, 86, 86, 89, 140, 140, 141, 141, 146, 172, 172, 176, 177, 177, 184, 184, 192, 192, 192, 192, 199, 199, 201, 204, 204, 208, 208, 241, 253, 261, 264, 273, 280, 285], "ζ = 5/24*": [-13, 7, 9, 11, 12, 13, 16, 17, 20, 20, 20, 21, 22, 26, 28, 37, 39, 41, 44, 45, 55, 62, 62, 71, 72, 80, 81, 85, 86, 88, 149, 150, 156, 159, 159, 171, 191, 196, 202, 204, 210, 210, 212, 215, 217, 218, 222, 223, 224, 226, 228, 232, 237, 239, 249, 257, 259, 268, 275, 280], "ζ = 1/4*": [-12, 6, 7, 11, 11, 14, 17, 17, 20, 20, 20, 21, 22, 24, 26, 36, 38, 42, 45, 47, 63, 68, 69, 76, 77, 83, 84, 87, 87, 89, 152, 153, 159, 164, 165, 171, 197, 202, 207, 208, 216, 216, 223, 223, 225, 227, 228, 232, 232, 234, 236, 239, 244, 247, 250, 256, 259, 266, 273, 278], "ζ = 1/2": [-4, 6, 11, 16, 18, 18, 19, 19, 20, 20, 20, 21, 21, 22, 23, 25, 26, 27, 28, 32, 85, 88, 88, 92, 93, 94, 94, 94, 95, 95, 163, 164, 165, 166, 186, 186, 219, 224, 227, 229, 230, 233, 237, 238, 240, 244, 248, 249, 250, 253, 255, 260, 271, 273, 275, 276, 279, 281, 283, 284]}, "(ζ, ζ, 0)": {"ζ = 0": [0, 0, 0, 10, 10, 11, 11, 15, 15, 16, 16, 18, 18, 19, 19, 20, 20, 21, 21, 21, 21, 33, 33, 59, 60, 77, 78, 86, 86, 89, 140, 140, 141, 141, 146, 172, 172, 176, 177, 177, 184, 184, 192, 192, 192, 192, 199, 199, 201, 204, 204, 208, 208, 241, 253, 261, 264, 273, 280, 285], "ζ = 1/3*": [-23, -21, -19, -18, -12, 5, 8, 9, 18, 19, 45, 47, 51, 53, 53, 53, 54, 55, 56, 56, 83, 84, 84, 85, 85, 85, 86, 87, 88, 88, 165, 167, 175, 176, 181, 182, 234, 234, 238, 238, 243, 245, 247, 250, 251, 253, 259, 260, 261, 263, 263, 265, 265, 266, 266, 269, 269, 272, 277, 281], "ζ = 1/2": [-4, 6, 11, 16, 18, 18, 19, 19, 20, 20, 20, 21, 21, 22, 23, 25, 26, 27, 28, 32, 85, 88, 88, 92, 93, 94, 94, 94, 95, 95, 163, 164, 165, 166, 186, 186, 219, 224, 227, 229, 230, 233, 237, 238, 240, 244, 248, 249, 250, 253, 255, 260, 271, 273, 275, 276, 279, 281, 283, 284]}, "(0, 0, ζ)": {"ζ = 0": [0, 0, 0, 10, 10, 11, 11, 15, 15, 16, 16, 18, 18, 19, 19, 20, 20, 21, 21, 21, 21, 33, 33, 59, 60, 77, 78, 86, 86, 89, 140, 140, 141, 141, 146, 172, 172, 176, 177, 177, 184, 184, 192, 192, 192, 192, 199, 199, 201, 204, 204, 208, 208, 241, 253, 261, 264, 273, 280, 285], "ζ = 1/4*": [3, 3, 8, 8, 9, 12, 12, 15, 15, 17, 17, 18, 18, 20, 20, 20, 20, 21, 21, 21, 21, 25, 40, 54, 65, 74, 80, 84, 87, 89, 140, 140, 141, 141, 156, 172, 172, 175, 177, 177, 184, 184, 192, 192, 192, 192, 199, 199, 202, 204, 204, 208, 208, 242, 253, 261, 264, 273, 280, 285], "ζ = 1/2": [6, 6, 6, 6, 14, 14, 14, 14, 16, 17, 17, 17, 17, 17, 20, 20, 20, 20, 20, 20, 21, 21, 47, 47, 69, 70, 82, 83, 87, 89, 140, 140, 141, 141, 169, 170, 172, 172, 177, 177, 184, 184, 191, 191, 192, 192, 199, 199, 204, 204, 204, 208, 208, 242, 253, 261, 264, 273, 280, 285]}}, "density_of_states": {"bin_width_cm-1": 20, "percent_of_modes": [10, 14, 6, 3, 13, 0, 0, 2, 7, 3, 5, 11, 12, 10, 1], "percent_imaginary": 3.7}, "mean_frequency_cm-1": null, "zero_point_energy_meV_per_atom": null, "vibrational_entropy_J_per_K_mol_atoms": null, "isochoric_heat_capacity_J_per_K_mol_atoms": null}, "ground_state": {"method": "r²SCAN+rVV10", "program": "our DFT code", "energy_above_hull_meV_per_atom": 45, "magnetic_order": "none"}, "notes_on_the_results": {"notes": ["The force constants are from frozen waves at 4 distinct wavevectors, on a superlattice that is at least 8 Å across. The softest waves were calculated again with more k-points. One more wave was calculated, where the interpolation was imaginary.", "It isn't settled whether any mode is imaginary. The lowest calculated mode is 4i cm⁻¹ at M. That mode's stiffness is within the calculation's noise of zero. It has 85% of its kinetic energy on Hg and 15% on Se, and moves the atoms mostly perpendicular to c. Hg moves furthest.", "The sums over the modes don't count as values, since they need every mode to be real, which is in doubt. With every imaginary mode, which is 3.7% of all, taken as a real one of the same size, the sums over the zone give a mean frequency of 136 cm⁻¹, a zero-point energy of 25.3 meV per atom, and at 298 K an entropy of 47.4 and a heat capacity of 23.7 J/(K·mol of atoms). The lowest gap in the spectrum runs from 95 to 140 cm⁻¹.", "It's calculated as a metal, without LO–TO splitting, so if the real crystal has a gap, the top of each band of modes may be too low.", "The dispersion's lines are in the reciprocal axes of the conventional cell, and run from Γ up to the wave that doubles the primitive cell. A point with * is interpolated, which is least sure for the lowest branches, and can make a real mode imaginary. On a superlattice under 10 Å across, a low mode with * can be off by half or more, as one was in our test of HfVGe. A mode with * that lies below the lowest calculated one may be the interpolation's own error. Here the interpolation may well make the lowest modes too soft.", "The remaining notes are on the crystal's structure and ground state.", "The ground state's bands, in r²SCAN+rVV10, touch or overlap only slightly, and that functional can close a real gap."]}, "run_times": {"this_property": ["Our DFT code, r²SCAN+rVV10 single point, 223 runs: from 22 s (20 atoms, 75 k-points) to 7.8 min (60 atoms, 25 k-points) on 16 vCPUs (AMD EPYC), summing to 12 h.", "phonopy, phonon spectrum and thermal properties from given force constants (20 atoms): 2 s on 4 vCPUs (AMD EPYC).", "phonopy, phonon density of states from given force constants (20 atoms): 1 s on 4 vCPUs (AMD EPYC).", "phonopy, phonon dispersion from given force constants (20 atoms): 2 s on 4 vCPUs (AMD EPYC).", "Together these used 195 vCPU-hours."]}}